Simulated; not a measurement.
{"formula": "Ta8NbW2", "space_group": "C2/m", "property": "electric field gradients and quadrupole couplings", "method": {"name": "r²SCAN", "program": "dft", "known_error": "In our tests on 74 crystals, 83 quadrupole couplings of various elements lay typically 10% from the measured ones, and within 25% four times in five, though small ones can be far off."}, "notes": ["Spin–orbit coupling is left out, which can move the gradients at and beside Ta and W. In our tests it moved some heavy elements' by next to nothing, and Bi's in Bi₂Se₃ by over half."], "caution": "Some of these results are doubtful; see the notes after them.", "values": {"sites": null}, "structure": {"cell": {"a": 13.486, "b": 4.648, "c": 7.098, "beta": 119.55}, "sites": [["Ta", "4i", 0.095, 0, 0.4569], ["Ta", "4i", 0.1821, 0, 0.9204], ["Ta", "4i", 0.3604, 0, 0.8087], ["Ta", "4i", 0.4506, 0, 0.2734], ["Nb", "2a", 0, 0, 0], ["W", "4i", 0.2743, 0, 0.3638]], "relaxed_in": "r²SCAN", "starting_structure": "a calculated one from the Alexandria database"}, "ground_state": {"method": "r²SCAN", "program": "dft", "energy_above_hull_meV_per_atom": 6, "magnetic_order": "none"}, "notes_on_the_results": {"notes": ["The gradients are for atoms at rest. Vzz is the tensor's principal value of largest size, in 10²¹ V/m², and η its asymmetry. C_Q is the size of eQVzz/h, for ⁹³Nb, which has spin 9/2 and Q = −320 mb (Stone, IAEA, INDC(NDS)-0833, 2021). A site's number counts its element's sites in the structure's order. None is given as a value, since a gradient at Nb didn't settle.", "The gradient at Nb didn't settle, since its Vzz of about +0.48 changes by 0.19 on a coarser mesh of k-points.", "Vzz at other sites: Ta1 +5.53, Ta2 −4.22, Ta3 +4.71, Ta4 −4.11, W −2.90.", "At another element's site that isn't called unsure, a coarser mesh of k-points may change the gradient by up to a quarter, or by 0.04 × 10²¹ V/m² where it is small."]}, "run_times": {"this_property": ["r²SCAN single point with electric field gradients, 2 runs (11 atoms): 13 s (525 k-points) and 21 s (960 k-points) on 16 vCPUs (AMD EPYC)."]}}